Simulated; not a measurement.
{"formula": "Y2Ru5ZnB2", "space_group": "P4/mbm", "property": "electric field gradients and quadrupole couplings", "method": {"name": "r²SCAN", "program": "dft", "known_error": "In our tests on 74 crystals, 83 quadrupole couplings of various elements lay typically 10% from the measured ones, and within 25% four times in five, though small ones can be far off."}, "notes": ["The gradients are for atoms at rest. Vzz is the tensor's principal value of largest size. A coupling is the size of eQVzz/h, for the isotope's tabulated quadrupole moment Q (Stone, IAEA, INDC(NDS)-0833, 2021). A site's number counts its element's sites in the structure's order."], "caution": "Some of these results are doubtful; see the notes after them.", "values": {"sites": {"Y": {"Vzz_1e21_V_per_m2": 10.7, "asymmetry": 0.55}, "Ru1": {"Vzz_1e21_V_per_m2": -8.24, "asymmetry": 0.9, "isotope": "101Ru", "quadrupole_coupling_size_MHz": 91.7, "highest_NQR_line_MHz": 24.6}, "Ru2": {"Vzz_1e21_V_per_m2": 4.5, "asymmetry": 0.22, "isotope": "101Ru", "quadrupole_coupling_size_MHz": 50.1, "highest_NQR_line_MHz": 14.9}, "Zn": {"Vzz_1e21_V_per_m2": 0.75, "asymmetry": 0.0, "isotope": "67Zn", "quadrupole_coupling_size_MHz": 2.21, "highest_NQR_line_MHz": 0.663}, "B": {"Vzz_1e21_V_per_m2": 0.23, "asymmetry": 0.47, "Vzz_axis": "at right angles to c", "isotope": "11B", "quadrupole_coupling_size_MHz": 0.223, "highest_NQR_line_MHz": 0.115}}}, "structure": {"cell": {"a": 9.498, "c": 3.106}, "sites": [["Y", "4g", 0.1752, 0.6752, 0], ["Ru", "2c", 0, 0.5, 0.5], ["Ru", "8j", 0.0703, 0.218, 0.5], ["Zn", "2a", 0, 0, 0], ["B", "4g", 0.3757, 0.8757, 0]], "relaxed_in": "r²SCAN", "starting_structure": "a calculated one from the Alexandria database"}, "ground_state": {"method": "r²SCAN", "program": "dft", "energy_above_hull_meV_per_atom": 53, "magnetic_order": "none"}, "notes_on_the_results": {"notes": ["By Löwdin's projections, B's p orbital along the axis of Vzz holds 0.84 electrons, and the two across it 0.86 each on average. These counts move charge from anions to cations, so they compare only between sites with like neighbours, and to about 0.03 electron. In our tests an imbalance of under 0.2 electron followed the gradient poorly.", "At Y, Ru1, Ru2 and Zn, a coarser mesh of k-points may change the gradient by up to a quarter, or by 0.04 × 10²¹ V/m² where it is small.", "Where the asymmetry is near 1, Vzz's sign and axis say little."]}, "run_times": {"this_property": ["r²SCAN single point with electric field gradients, 2 runs (20 atoms): 9 s (324 k-points) and 20 s (640 k-points) on 16 vCPUs.", "r²SCAN single point (20 atoms, 324 k-points): 21 s on 16 vCPUs (Intel Xeon).", "Together these used 13 vCPU-minutes."]}}